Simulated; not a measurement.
{"formula": "C35H27N3O2", "space_group": "C2", "property": "effective masses", "method": {"name": "r²SCAN+rVV10 without spin–orbit coupling or phonons, as the bare bands' conductivity masses, averaged over each edge's carriers at 300 K", "program": "The DFT code and BoltzTraP2 26.3.1"}, "notes": ["A carrier's mass is the harmonic mean over directions.", "The distance to the next band is the least at one k-point, among the states within 0.1 eV of the edge.", "A density-of-states mass gives the effective density of states at 300 K, and can lie under the conductivity mass where a band isn't parabolic.", "Values are capped at 50 mₑ. A heavier mass is only rough, and the interpolation's noise can make it far too light.", "Coordinates of k are in the reciprocal axes of the conventional cell.", "The remaining notes are on the crystal's structure and ground state.", "In a crystal of molecules, the gap in r²SCAN+rVV10 was typically 35 to 45% narrower than by G₀W₀ in our tests."], "structure": {"cell": {"a": 19.157, "b": 6.472, "c": 13.752, "beta": 130.62}, "sites": [["C", "2a", 0, 0, 0], ["C", "4c", 0.0041, 0.6743, 0.921], ["C", "4c", 0.0059, 0.8902, 0.919], ["C", "4c", -0.0034, 0.5553, 0.1708], ["C", "4c", 0.0057, 0.3172, 0.2931], ["C", "4c", 0.016, 0.5359, 0.3491], ["C", "4c", 0.0767, 0.0404, 0.6867], ["C", "4c", 0.0808, 0.2076, 0.754], ["C", "4c", 0.1129, 0.5858, 0.4685], ["C", "4c", 0.1584, 0.4536, 0.5741], ["C", "4c", 0.157, 0.9458, 0.7272], ["C", "4c", 0.1588, 0.7588, 0.4742], ["C", "4c", 0.1664, 0.2792, 0.8624], ["C", "4c", 0.2053, 0.1649, 0.3122], ["C", "4c", 0.2491, 0.4925, 0.6828], ["C", "4c", 0.2422, 0.0184, 0.8352], ["C", "4c", 0.2466, 0.1857, 0.9028], ["C", "4c", 0.2492, 0.7982, 0.5836], ["H", "2a", 0, 0.1679, 0], ["H", "4c", 0.0111, 0.9702, 0.8549], ["H", "4c", 0.01, -0.0169, 0.6028], ["H", "4c", 0.0333, 0.5594, 0.6366], ["H", "4c", 0.0653, 0.2214, 0.365], ["H", "4c", 0.1239, 0.3177, 0.5717], ["H", "4c", 0.1245, 0.8611, 0.3925], ["H", "4c", 0.1534, 0.815, 0.6749], ["H", "4c", 0.1346, 0.1969, 0.2282], ["H", "4c", 0.1706, 0.4086, 0.916], ["H", "4c", 0.1876, 0.7448, 0.0127], ["H", "4c", 0.1952, 0.4442, 0.1333], ["H", "4c", 0.2162, 0.4339, 0.4132], ["H", "4c", 0.2162, 0.8877, 0.2364], ["O", "4c", 0.0108, 0.6712, 0.7537], ["N", "2a", 0, 0.5665, 0], ["N", "4c", 0.006, 0.3606, 0.1885]], "relaxed_in": "r²SCAN+rVV10", "starting_structure": "a measured one from the Crystallography Open Database"}, "values": {"electron_mass_mₑ": 11, "electron_masses_by_direction_mₑ": {"along b": 3.7, "at 3° from a": "over 50", "at 3° from the normal to the ab plane": "over 50"}, "electron_density_of_states_mass_mₑ": 9.3, "effective_density_of_conduction_states_at_300_K_per_cm3": 7.1e+20, "conduction_bottom_at": "zone-boundary point k = (0, 0, 0.5)", "distance_to_the_next_conduction_band_eV": 0.1, "hole_mass_mₑ": 6.9, "hole_masses_by_direction_mₑ": {"at 3° from a": 3.5, "along b": 10, "at 3° from the normal to the ab plane": 20}, "hole_density_of_states_mass_mₑ": 5.9, "effective_density_of_valence_states_at_300_K_per_cm3": 3.6e+20, "valence_top_at": "Γ", "distance_to_the_next_valence_band_eV": 0.01}, "ground_state": {"method": "r²SCAN+rVV10", "program": "dft", "energy_above_hull_meV_per_atom": 208, "magnetic_order": "none"}, "notes_on_the_results": {"notes": ["The conduction band comes within 0.02 eV of its bottom at Γ too.", "Electrons, whose edge lies at the zone-boundary point k = (0, 0, 0.5): 3.73 mₑ along b, 170 at 3° from a and 1400 at 3° from the normal to the ab plane, with a harmonic mean of 10.9. Their band comes within 0.02 eV of that edge at Γ, where the gap counts as direct. Their density-of-states mass, with all bands and valleys, is 9.31 mₑ. At the edge's own wavevector, the next band lies 0.12 eV higher. Among the states within 0.1 eV of the edge, that vertical distance falls to about 0.10 eV.", "The remaining notes are on the crystal's structure and ground state.", "Its volume ends 7% smaller than in the measured structure from which it began. The calculation leaves out thermal and zero-point expansion."], "on_the_method": {"known_error": "We have no test on crystals of molecules or on bands as narrow as its electrons' and holes', whose masses depend strongly on the functional, and whose real carriers often hop as small polarons."}}, "run_times": {"this_property": ["r²SCAN+rVV10 single point with band energies, 5 runs (67 atoms, 24 k-points): from 34 s (bands at 25 k-points) to 2.1 min (bands at 320 k-points) on 16 vCPUs (Intel Xeon), summing to 6.7 min.", "BoltzTraP2, band interpolation and Boltzmann transport (67 atoms, 10 bands, 218 irreducible k-points): 3 s on 4 vCPUs (AMD EPYC).", "Together these used 1.8 vCPU-hours."]}}